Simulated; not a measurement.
{"fragment": "H2", "formula": "H2", "covered_by": "(EtCp)*, 4 in the cell, or 2.5 a nm²", "abbreviations": {"EtCp": "ethylcyclopentadienyl, C7H9"}, "face": "Ru(0001)", "about": "Part of a network of reactions for the thermal atomic layer deposition of Ru on itself. The slab was cut from the crystal at rev-vdW-DF2's lattice (a = 2.711, c = 4.276 Å), and is 6.4 Å thick, with its lowest 50% of atoms held. In rev-vdW-DF2's tests of this slab with Cl, CO and an adatom, a finer k-mesh than the energies' moved an energy of adsorption by up to 0.01 eV (0.5%), a wider cell (where the site was the same) by 0.01 eV (0.6%), and more held layers by 0.07 eV (3.3%), where the percentages are of those energies' mean size.", "method": "Plane-wave PAW DFT in our DFT code. rev-vdW-DF2 made the structures and vibrations, from starts that learned potentials proposed, and r²SCAN+rVV10, optB88-vdW and RPBE are single points on those structures. optB88-vdW is close kin to rev-vdW-DF2, so their agreement shows little. RPBE has no dispersion, so it binds large fragments too weakly, to the slab and to each other. A star marks what is adsorbed. Energies are electronic, with no zero-point energy unless they say so. PET-MAD ran with D3 dispersion. The slab is Ru100, with its lowest 50 atoms held, in a cell of 1.59 nm² by 25 Å, with a dipole correction. Its k-mesh is 2×2 shifted for structures and 3×3 shifted for energies, which are extrapolated from a Gaussian smearing of 0.2 eV. Each energy had a search for lower electronic states. rev-vdW-DF2's also tested for a magnet, and the other methods have spin only where it found one. In a bond or a structure the slab's atoms are marked (s) and the layer's (l), and z is from the slab's highest atom under the layer alone. Atoms count as bonded within 1.22 times the sum of their covalent radii plus 0.1 Å, and hollows of different stacking aren't told apart. Wavenumbers are with the slab held still, so by the reduced mass the stretch of a bond to one of its atoms is too low, by up to about half where that atom is much the lighter. The layer is held still too, so the stretch of a heavy atom's bond to one of its light atoms can be several times too low. The layer's copies are spectators, and whatever the equation names is added to them. Every structure has that same count, which stay whole on the slab but are arranged anew, and its energy is taken against the layer alone, as its own search arranged it, which needn't be the lowest way. What is added can squeeze the spectators into the rest of a small cell, which can cost more than on a wide face at this coverage. Only a metal atom that is added, bare or in a complex, may bond to spectators, and not if one of its ligands is their like. Any other bond to one counts as another species, and so as another step. Whether such a layer would form, or last at a process's temperature, isn't tested here.", "the_layer_alone_in_rev-vdW-DF2": {"copies_by_their_bonds": {"C to 1 Ru (×5)": 3, "C to 1 Ru (×4); C to 2 Ru": 1}}, "known_errors": ["Against 9 binding energies of H, O and small molecules on Ru, Rh and Ir, derived from measurements, the mean absolute error was 0.33 eV (29% of the mean size) in rev-vdW-DF2, 0.49 (43%) in r²SCAN+rVV10, 0.33 (29%) in optB88-vdW and 0.29 (25%) in RPBE. In rev-vdW-DF2, all of them were too strong. RPBE's error is mostly that of NH₃ and two alkanes, which it binds too weakly or not at all. In rev-vdW-DF2, 7 differences between them of over 0.2 eV (0.61 on average) were 25% off, and 100% had the right sign. So rev-vdW-DF2 missed our pass mark (0.2 eV and 25%, with differences under 50% off and 85% right in sign). Trends between faces are barely tested. No measured case had a halogen, a precursor or a large ligand, or was on Mo or a compound.", "That check is of clean faces. Among spectators only two values were checked, water's binding among O on Ru and CO's barrier to burning among O on Rh (with 0.44 of a layer, against the measured 0.5), and the mean absolute error was 0.18 eV (20% of the mean size) in rev-vdW-DF2, 0.33 (37%) in r²SCAN+rVV10, 0.18 (21%) in optB88-vdW and 0.27 (30%) in RPBE. These are too few for a pass.", "A lower arrangement may exist. A fragment that is no step's reactant has seldom had such a start.", "Of 161 random states and tops on covered faces, a search twice as long from another seed found one lower by over 0.1 eV for 29 (18%), by 1.12 eV at most, and only a higher one for 25. It found one for 1 of the 2 that had none.", "In 14 random cases with no spin in the narrower cells, VASP's r²SCAN+rVV10 gave the saddles' heights over their two ends within 0.008 eV of this program's on average (1.0% of their mean size), and 0.04 eV at worst."], "search": "The learned potential PET-MAD relaxed 56 starts, and then 32 changes to the lowest. The starts brought the free molecule down onto the layer or into a hole in it, or took its poses from the clean face, so a lower form may lie behind a barrier. Some were set aside, as it broke up (3 starts). Another learned potential relaxed the lowest again. DFT relaxed 4 of the proposed structures.", "reaction": "H2(g) → H2*", "its_energy_eV": {"covered": {"rev-vdW-DF2": -0.11, "r²SCAN+rVV10": -0.11, "optB88-vdW": -0.14, "RPBE": 0.04, "range": "0.18 eV, of values near zero (0.03 eV without RPBE)", "signs": "differ, but only by RPBE's"}, "clean": {"rev-vdW-DF2": -0.52, "r²SCAN+rVV10": -0.69, "optB88-vdW": -0.44, "RPBE": -0.28}}, "entrance": "PET-MAD pressed the molecule through the layer onto the slab and lifted it off in several ways, and DFT relaxed only the highest point of the lowest one or two, with the height of its centre held and springs that keep its bonds from stretching far, which can raise it. A point whose layer then moved by over 0.8 Å is passed over, so the easiest way in may be lower. It lay 6.4 Å from the slab, and at 0.07 eV against the free molecule in rev-vdW-DF2. So no clear barrier over the gas was seen, but the potential may hide one further in. The layer moved by up to 0.4 Å in that relaxation, so a point further in may lie higher.", "in_rev-vdW-DF2": {"bonded": "it lies clear of the slab", "bonded_on_the_clean_face": "H to 1 Ru (×2)", "bonds_to_the_slab_Å": "none, and the nearest contact is 3.58 Å", "own_bonds_Å": {"H1–H2": 0.76}, "bader_charge_e": -0.02, "bader_charges_e": {"H1": 0.0, "H2": -0.02}, "work_function_eV": {"the_layer_alone": 3.6, "with_it": 3.6}, "wavenumbers_cm-1": "125 140 195 316 340 4192", "to_the_nearest_spectators_Å": ["H1–H(l) 2.46", "H1–H(l) 2.66", "H1–H(l) 2.77"], "structure_Å": "H1 0.00 0.00 3.16; H2 0.02 0.05 3.91; H(l) 0.68 2.24 2.41; H(l) -0.56 -2.53 2.58; H(l) 1.83 -1.96 2.46"}, "notes": ["Some of the clean face's values are from a cell of another width.", "H2* is bound differently on the clean face (H to 1 Ru (×2)), so the two faces' values are of unlike states."], "doubts": ["Some of these results are doubtful; see the notes after them."], "notes_on_the_results": {"doubts": ["In rev-vdW-DF2 3 of 4 starts of H2* didn't stay as they were. The lowest of those became 2 H*, 0.95 eV below the given state, which may be short-lived.", "On PET-MAD 9 of 40 starts of H2* on the clean face broke up, so it may split as it lands. Its state is only the lowest that stayed whole."]}, "run_times": ["a search for a fragment's layers with the learned potential PET-MAD (244 atoms): 4,527 s on 16 vCPUs (AMD EPYC).", "anneals by molecular dynamics, and relaxations with a learned potential, and not DFT (164 atoms): 120 s on one shared H100.", "relaxations with a learned potential, and not DFT, 2 runs (164 to 166 atoms): 2 to 4 s each on one shared H100.", "rev-vdW-DF2 relaxation of a slab in our DFT code, 8 runs (164 to 166 atoms): 282 to 1,530 s each on 16 vCPUs (AMD EPYC, Intel Xeon).", "rev-vdW-DF2 single point on a slab in our DFT code, with a search for lower electronic states, 6 runs (164 to 166 atoms): 73 to 1,755 s each on 16 vCPUs (AMD EPYC).", "a search for a fragment's poses with the learned potential PET-MAD (102 atoms): 235 s on 16 vCPUs (AMD EPYC).", "a search for a fragment's poses among spectators with the learned potential PET-MAD (166 atoms): 1,288 s on 16 vCPUs (AMD EPYC).", "r²SCAN+rVV10 single point on a slab in our DFT code, with a search for lower electronic states, 4 runs (164 to 166 atoms): 376 to 824 s each on 16 vCPUs (AMD EPYC, Intel Xeon).", "optB88-vdW single point on a slab in our DFT code, with a search for lower electronic states, 4 runs (164 to 166 atoms): 122 to 156 s each on 16 vCPUs (AMD EPYC).", "RPBE single point on a slab in our DFT code, with a search for lower electronic states, 4 runs (164 to 166 atoms): 93 to 259 s each on 16 vCPUs (AMD EPYC, Intel Xeon).", "rev-vdW-DF2 force constants of an adsorbate by finite differences in our DFT code (166 atoms): 383 s on 16 vCPUs (AMD EPYC).", "rev-vdW-DF2 relaxation with a molecule's height held in our DFT code, with the learned potential PET-MAD choosing the steps, 2 runs (166 atoms): 193 to 554 s each on 16 vCPUs (AMD EPYC)."]}